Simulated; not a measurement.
{"material": "Ta(110) on Ta-ended Ta₂N(10−11) (ε-Fe₂N structure)", "family": "metal films on conducting carbides and nitrides", "design": {"metal": "Ta(110)", "substrate": "Ta2N(10-11):Ta"}, "interface": "Ta(110) on Ta-ended Ta₂N(10−11) (ε-Fe₂N structure)", "metal_structure": "bcc", "model": "A clean film on a clean face, at 0 K. It is strained to a common cell with at least six of its atoms to a layer, and never to a smaller one or a multiple of that, even where the two lattices match, so it usually meets the face at many different sites. The work of adhesion is the work to part them, or twice the metal's surface energy if that is less. The contact angle follows from it by the Young–Dupré equation.", "method": "r²SCAN+rVV10 with PAW at 450 eV, in the DFT code. The learned potential PET-MAD searched for the face's reconstruction and the film's placing, and DFT relaxed the lowest that it found, with the ceramic's lower half held and the film's outer layers rigid. There is no dipole correction. Each material's crystal and surface energy, and an insulator's band edges, were calculated once beforehand, and aren't among this design's timed runs.", "check_against_measurements": {"summary": "The work of adhesion was compared with published wetting, mostly read at second hand (Samsonov 1980, Xiao 1996, Nicholas 1998, Frage 2002, and others). Nearly all is of liquid drops, whose works were divided by 0.78, the median ratio of the liquids' measured tensions to the calculated surface energies. Only six pairs on these crystals were scored, too few for a verdict. Changes between Ag, Cu, Co and Ni on TiN were 0.89 J/m² off, against 1.68 for predicting none. The one change of substrate was 2.7 J/m² off, against a single doubtful angle for Co on ZrN, so the least change is supported only for a change of metal. On TiN and TiC, Ag, Cu, Co and Sn came out 0.5 to 1.2 J/m² too high. Pairs that reacted in the laboratory or were disputed were left out, though some are allowed here, such as Co on TiC. The angle was not scored, and the height is unchecked. Those six are all on the rock salt structure. Two that were found later, Cu on Mo₂C and Ag on Ti₂SnC, were missed by 0.1 and 0.2 J/m². The second was calculated to wet fully, so its value is just twice silver's surface energy. The other structures are unchecked, as are films of Sb, Bi and compounds.", "properties": {"work of adhesion": {"bar": "missed, with an error in a change of 1.30 J/m² where at most 0.45 was allowed, on 4 independent changes where 8 were needed", "least_change_taken_as_resolved": "1.5 J/m²"}}}, "warnings": ["This face's ending names its highest atoms, or an ionic crystal's highest cation, which needn't make up its whole outer plane."], "work_of_adhesion_J_per_m2": 4.63, "work_to_part_J_per_m2": 4.63, "work_to_part_before_sides_relax_J_per_m2": 5.8, "work_to_part_by_PET_MAD_J_per_m2": 4.07, "given_back_as_sides_relax_J_per_m2": {"film": 0.97, "ceramic": 0.2}, "contact_angle_degrees": 52, "metal_surface_energy_J_per_m2": 2.86, "ceramic_surface_energy_mean_of_both_faces_J_per_m2": 3.28, "first_layer_above_highest_ceramic_atom_angstrom": 1.77, "first_layer_to_nearest_ceramic_atom": {"Ta–Ta": {"least_angstrom": 2.56, "mean_angstrom": 2.81, "film_atoms": 14, "film_atoms_near_the_least": 9, "near_means_within_angstrom": 0.35}, "Ta–N": {"least_angstrom": 2.2, "mean_angstrom": 3.71, "film_atoms": 14, "film_atoms_near_the_least": 1, "near_means_within_angstrom": 0.35}}, "in_the_top_angstrom_of_a_cell_of_the_bare_face": "3 Ta", "area_angstrom2": 106.4, "film_principal_strains": [0.0086, -0.019], "angle_as_laid_between_film_shortest_in_plane_bond_and_face_shortest_repeat_degrees": 20.0, "k_mesh": [4, 2, 1], "crystals": ["Ta₂N is indexed in P-31m, with a = 5.279 Å, c = 4.921 Å, as DFT relaxed it. It started from the Materials Project's entry mp-1079438, which PET-MAD relaxed first."], "structure_relaxed_by_PET_MAD": {"cell_angstrom": [[5.286, 4.913, 0.0], [-11.078, 9.826, 0.0], [0.0, 0.0, 29.092]], "elements": ["Ta", "Ta", "Ta", "Ta", "Ta", "Ta", "Ta", "Ta", "Ta", "N", "N", "N", "Ta", "Ta", "Ta", "N", "N", "N", "Ta", "Ta", "Ta", "N", "N", "N", "Ta", "Ta", "Ta", "Ta", "Ta", "Ta", "Ta", "Ta", "Ta", "Ta", "Ta", "Ta", "N", "N", "N", "Ta", "Ta", "Ta", "N", "N", "N", "Ta", "Ta", "Ta", "N", "N", "N", "Ta", "Ta", "Ta", "Ta", "Ta", "Ta", "Ta", "Ta", "Ta", "Ta", "Ta", "Ta", "N", "N", "N", "Ta", "Ta", "Ta", "N", "N", "N", "Ta", "Ta", "Ta", "N", "N", "N", "Ta", "Ta", "Ta", "Ta", "Ta", "Ta", "Ta", "Ta", "Ta", "Ta", "Ta", "Ta", "Ta", "Ta", "Ta", "Ta", "Ta", "Ta", "Ta", "Ta", "Ta", "Ta", "Ta", "Ta", "Ta", "Ta", "Ta", "Ta", "Ta", "Ta", "Ta", "Ta", "Ta", "Ta", "Ta", "Ta", "Ta", "Ta", "Ta", "Ta", "Ta", "Ta", "Ta", "Ta", "Ta", "Ta", "Ta", "Ta", "Ta", "Ta", "Ta", "Ta", "Ta", "Ta", "Ta", "Ta", "Ta", "Ta", "Ta"], "positions_angstrom": [[-4.143, 8.025, 14.613], [-2.156, 3.074, 14.601], [-5.662, 12.946, 14.579], [-6.97, 7.768, 14.16], [0.395, 7.707, 14.142], [2.57, 2.784, 14.185], [-3.822, 10.758, 13.747], [-1.857, 5.91, 13.807], [0.141, 1.045, 13.802], [-1.708, 10.655, 13.487], [0.231, 5.777, 13.352], [-8.898, 10.752, 13.265], [-4.877, 5.663, 13.092], [2.346, 5.676, 13.097], [-6.8, 10.571, 13.103], [-3.367, 7.15, 12.82], [-1.411, 2.245, 12.812], [-5.259, 12.06, 12.752], [-9.139, 8.806, 12.504], [-1.944, 8.719, 12.615], [0.014, 3.839, 12.624], [-7.008, 8.633, 12.192], [0.209, 8.634, 12.216], [2.154, 3.731, 12.268], [-4.881, 8.467, 11.931], [-2.921, 3.575, 11.934], [-6.777, 13.391, 11.941], [-7.174, 6.625, 11.421], [0.013, 6.656, 11.381], [-9.145, 11.618, 11.354], [-2.88, 6.422, 10.894], [-0.94, 1.514, 10.902], [-4.804, 11.331, 10.868], [-7.189, 9.474, 10.239], [0.03, 9.471, 10.254], [1.97, 4.576, 10.271], [-5.033, 9.366, 9.996], [-3.102, 4.453, 9.996], [4.115, 4.453, 9.996], [-10.112, 9.261, 9.728], [-2.895, 9.261, 9.728], [-0.965, 4.348, 9.728], [-1.424, 10.784, 9.438], [0.506, 5.871, 9.438], [-8.641, 10.784, 9.438], [-5.249, 7.405, 9.107], [1.968, 7.405, 9.107], [-7.18, 12.318, 9.107], [-3.124, 7.325, 8.883], [-1.193, 2.412, 8.883], [-5.054, 12.238, 8.883], [-2.916, 12.102, 8.646], [-0.985, 7.188, 8.646], [0.946, 2.275, 8.646], [-3.265, 5.369, 8.083], [3.951, 5.369, 8.083], [-5.196, 10.282, 8.083], [-1.098, 9.999, 7.452], [0.833, 5.086, 7.452], [-8.314, 9.999, 7.452], [-3.331, 8.173, 6.89], [-1.4, 3.26, 6.89], [-5.261, 13.086, 6.89], [-8.413, 8.068, 6.614], [-1.196, 8.068, 6.614], [0.734, 3.155, 6.614], [-6.277, 8.058, 6.505], [0.939, 8.058, 6.505], [2.87, 3.144, 6.505], [-4.723, 9.529, 6.042], [-2.792, 4.616, 6.042], [4.425, 4.616, 6.042], [-3.233, 11.056, 5.957], [-1.303, 6.143, 5.957], [0.628, 1.229, 5.957], [-6.467, 6.242, 5.5], [0.75, 6.242, 5.5], [-8.397, 11.155, 5.5], [-4.422, 5.922, 5.64], [2.795, 5.922, 5.64], [-6.352, 10.836, 5.64], [-1.72, 18.265, 16.77], [-4.495, 17.36, 16.55], [-6.963, 16.139, 16.498], [-4.321, 20.16, 16.205], [-6.969, 19.167, 16.697], [-9.719, 17.94, 16.744], [-7.19, 21.998, 16.416], [-9.631, 20.64, 16.291], [-12.334, 19.877, 15.621], [-9.48, 23.882, 16.87], [-12.125, 22.582, 16.742], [-14.947, 21.701, 16.481], [-12.219, 25.308, 16.154], [-3.969, 14.629, 16.298], [-5.371, 12.573, 18.898], [-2.796, 16.415, 18.815], [-5.493, 15.333, 18.824], [-2.975, 19.226, 18.887], [-5.607, 18.136, 18.926], [-8.257, 17.1, 18.926], [-5.673, 20.971, 18.813], [-8.401, 19.906, 18.9], [-11.106, 18.903, 18.856], [-8.353, 22.678, 18.999], [-10.966, 21.714, 18.943], [-13.662, 20.671, 18.86], [-11.155, 24.556, 18.906], [-13.823, 23.476, 18.828], [-1.525, 18.347, 21.262], [-4.204, 17.294, 21.262], [-6.883, 16.242, 21.262], [-4.276, 20.102, 21.262], [-6.955, 19.049, 21.262], [-9.634, 17.996, 21.262], [-7.028, 21.857, 21.262], [-9.707, 20.804, 21.262], [-12.386, 19.751, 21.262], [-9.779, 23.611, 21.262], [-12.458, 22.559, 21.262], [-15.137, 21.506, 21.262], [-12.53, 25.366, 21.262], [-4.132, 14.487, 21.262], [-5.435, 12.557, 23.592], [-2.828, 16.417, 23.592], [-5.507, 15.364, 23.592], [-2.9, 19.225, 23.592], [-5.58, 18.172, 23.592], [-8.259, 17.119, 23.592], [-5.652, 20.979, 23.592], [-8.331, 19.926, 23.592], [-11.01, 18.874, 23.592], [-8.403, 22.734, 23.592], [-11.082, 21.681, 23.592], [-13.762, 20.628, 23.592], [-11.155, 24.489, 23.592], [-13.834, 23.436, 23.592]]}, "structure_relaxed_by_DFT": {"cell_angstrom": [[5.286, 4.913, 0.0], [-11.078, 9.826, 0.0], [0.0, 0.0, 29.092]], "elements": ["Ta", "Ta", "Ta", "Ta", "Ta", "Ta", "Ta", "Ta", "Ta", "N", "N", "N", "Ta", "Ta", "Ta", "N", "N", "N", "Ta", "Ta", "Ta", "N", "N", "N", "Ta", "Ta", "Ta", "Ta", "Ta", "Ta", "Ta", "Ta", "Ta", "Ta", "Ta", "Ta", "N", "N", "N", "Ta", "Ta", "Ta", "N", "N", "N", "Ta", "Ta", "Ta", "N", "N", "N", "Ta", "Ta", "Ta", "Ta", "Ta", "Ta", "Ta", "Ta", "Ta", "Ta", "Ta", "Ta", "N", "N", "N", "Ta", "Ta", "Ta", "N", "N", "N", "Ta", "Ta", "Ta", "N", "N", "N", "Ta", "Ta", "Ta", "Ta", "Ta", "Ta", "Ta", "Ta", "Ta", "Ta", "Ta", "Ta", "Ta", "Ta", "Ta", "Ta", "Ta", "Ta", "Ta", "Ta", "Ta", "Ta", "Ta", "Ta", "Ta", "Ta", "Ta", "Ta", "Ta", "Ta", "Ta", "Ta", "Ta", "Ta", "Ta", "Ta", "Ta", "Ta", "Ta", "Ta", "Ta", "Ta", "Ta", "Ta", "Ta", "Ta", "Ta", "Ta", "Ta", "Ta", "Ta", "Ta", "Ta", "Ta", "Ta", "Ta", "Ta", "Ta", "Ta"], "positions_angstrom": [[-4.016, 8.043, 14.585], [-2.12, 3.047, 14.621], [-5.723, 12.951, 14.6], [-6.845, 7.784, 14.171], [0.418, 7.707, 14.123], [2.561, 2.775, 14.176], [-3.804, 10.795, 13.692], [-1.851, 5.879, 13.775], [0.143, 1.044, 13.736], [-1.69, 10.682, 13.422], [0.244, 5.768, 13.342], [-8.882, 10.714, 13.281], [-4.84, 5.665, 13.065], [2.395, 5.657, 13.112], [-6.77, 10.557, 13.071], [-3.35, 7.17, 12.782], [-1.405, 2.255, 12.788], [-5.283, 12.081, 12.754], [-9.128, 8.779, 12.483], [-1.912, 8.72, 12.525], [0.029, 3.839, 12.57], [-6.999, 8.624, 12.202], [0.222, 8.633, 12.191], [2.163, 3.725, 12.251], [-4.865, 8.492, 11.912], [-2.912, 3.58, 11.925], [-6.767, 13.422, 11.921], [-7.154, 6.63, 11.404], [0.037, 6.651, 11.378], [-9.114, 11.601, 11.362], [-2.873, 6.426, 10.878], [-0.938, 1.519, 10.879], [-4.807, 11.34, 10.861], [-7.184, 9.464, 10.227], [0.037, 9.469, 10.226], [1.97, 4.564, 10.248], [-5.033, 9.366, 9.996], [-3.102, 4.453, 9.996], [4.115, 4.453, 9.996], [-10.112, 9.261, 9.728], [-2.895, 9.261, 9.728], [-0.965, 4.348, 9.728], [-1.424, 10.784, 9.438], [0.506, 5.871, 9.438], [-8.641, 10.784, 9.438], [-5.249, 7.405, 9.107], [1.968, 7.405, 9.107], [-7.18, 12.318, 9.107], [-3.124, 7.325, 8.883], [-1.193, 2.412, 8.883], [-5.054, 12.238, 8.883], [-2.916, 12.102, 8.646], [-0.985, 7.188, 8.646], [0.946, 2.275, 8.646], [-3.265, 5.369, 8.083], [3.951, 5.369, 8.083], [-5.196, 10.282, 8.083], [-1.098, 9.999, 7.452], [0.833, 5.086, 7.452], [-8.314, 9.999, 7.452], [-3.331, 8.173, 6.89], [-1.4, 3.26, 6.89], [-5.261, 13.086, 6.89], [-8.413, 8.068, 6.614], [-1.196, 8.068, 6.614], [0.734, 3.155, 6.614], [-6.277, 8.058, 6.505], [0.939, 8.058, 6.505], [2.87, 3.144, 6.505], [-4.723, 9.529, 6.042], [-2.792, 4.616, 6.042], [4.425, 4.616, 6.042], [-3.233, 11.056, 5.957], [-1.303, 6.143, 5.957], [0.628, 1.229, 5.957], [-6.467, 6.242, 5.5], [0.75, 6.242, 5.5], [-8.397, 11.155, 5.5], [-4.422, 5.922, 5.64], [2.795, 5.922, 5.64], [-6.352, 10.836, 5.64], [-1.913, 17.966, 16.761], [-4.823, 17.313, 16.411], [-7.081, 15.814, 16.349], [-4.46, 20.124, 16.135], [-7.038, 19.18, 16.665], [-9.786, 17.924, 16.695], [-7.253, 21.959, 16.368], [-9.741, 20.602, 16.193], [-12.416, 19.791, 15.468], [-9.539, 23.882, 16.88], [-12.159, 22.41, 16.766], [-14.968, 21.706, 16.424], [-12.132, 25.147, 16.003], [-3.999, 14.695, 16.352], [-5.451, 12.546, 18.858], [-2.943, 16.349, 18.762], [-5.608, 15.282, 18.782], [-3.083, 19.195, 18.84], [-5.71, 18.08, 18.901], [-8.353, 17.039, 18.859], [-5.764, 20.934, 18.773], [-8.49, 19.872, 18.854], [-11.184, 18.886, 18.798], [-8.411, 22.642, 18.959], [-11.05, 21.705, 18.935], [-13.76, 20.641, 18.83], [-11.281, 24.553, 18.842], [-13.911, 23.428, 18.808], [-1.612, 18.314, 21.167], [-4.291, 17.261, 21.167], [-6.971, 16.208, 21.167], [-4.364, 20.068, 21.167], [-7.043, 19.016, 21.167], [-9.722, 17.963, 21.167], [-7.115, 21.823, 21.167], [-9.794, 20.77, 21.167], [-12.474, 19.717, 21.167], [-9.867, 23.578, 21.167], [-12.546, 22.525, 21.167], [-15.225, 21.472, 21.167], [-12.618, 25.332, 21.167], [-4.219, 14.453, 21.167], [-5.522, 12.523, 23.497], [-2.916, 16.383, 23.497], [-5.595, 15.331, 23.497], [-2.988, 19.191, 23.497], [-5.667, 18.138, 23.497], [-8.346, 17.085, 23.497], [-5.74, 20.946, 23.497], [-8.419, 19.893, 23.497], [-11.098, 18.84, 23.497], [-8.491, 22.7, 23.497], [-11.17, 21.648, 23.497], [-13.849, 20.595, 23.497], [-11.242, 24.455, 23.497], [-13.922, 23.402, 23.497]]}, "run_times": ["search of a film's placings with PET-MAD (137 atoms): 106 s on 16 vCPUs (Intel Xeon).", "r²SCAN+rVV10 relaxation of a slab, 5 runs (56 to 137 atoms): 41 to 707 s each on 16 vCPUs (AMD EPYC, Intel Xeon)."]}